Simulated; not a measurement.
{"formula": "K3Y2ScS6", "space_group": "C2/m", "property": "electric field gradients and quadrupole couplings", "method": {"name": "r²SCAN+rVV10", "program": "dft", "known_error": "In our tests on 74 crystals, 83 quadrupole couplings of various elements lay typically 10% from the measured ones, and within 25% four times in five, though small ones can be far off."}, "notes": ["The gradients are for atoms at rest. Vzz is the tensor's principal value of largest size. A coupling is the size of eQVzz/h, for the isotope's tabulated quadrupole moment Q (Stone, IAEA, INDC(NDS)-0833, 2021). A site's number counts its element's sites in the structure's order.", "The remaining notes are on the crystal's structure and ground state.", "The gap in r²SCAN+rVV10 is typically 20 to 30% too narrow, by our tests."], "values": {"sites": {"K1": {"Vzz_1e21_V_per_m2": -2.25, "asymmetry": 0.13, "isotope": "39K", "quadrupole_coupling_size_MHz": 3.28, "highest_NQR_line_MHz": 1.64}, "K2": {"Vzz_1e21_V_per_m2": -2.15, "asymmetry": 0.01, "isotope": "39K", "quadrupole_coupling_size_MHz": 3.14, "highest_NQR_line_MHz": 1.57}, "Y": {"Vzz_1e21_V_per_m2": 2.25, "asymmetry": 0.01}, "Sc": {"Vzz_1e21_V_per_m2": 0.3, "asymmetry": 0.06, "Vzz_axis": "at 56° to its shortest bond (to S)", "isotope": "45Sc", "quadrupole_coupling_size_MHz": 1.61, "highest_NQR_line_MHz": 0.345}, "S1": {"Vzz_1e21_V_per_m2": 1.32, "asymmetry": 0.09, "isotope": "33S", "quadrupole_coupling_size_MHz": 2.22, "highest_NQR_line_MHz": 1.11}, "S2": {"Vzz_1e21_V_per_m2": 1.31, "asymmetry": 0.08, "isotope": "33S", "quadrupole_coupling_size_MHz": 2.19, "highest_NQR_line_MHz": 1.1}}}, "structure": {"cell": {"a": 6.85, "b": 11.867, "c": 7.606, "beta": 107.5}, "sites": [["K", "2a", 0, 0, 0], ["K", "4g", 0, 0.3313, 0], ["Y", "4h", 0, 0.1664, 0.5], ["Sc", "2d", 0, 0.5, 0.5], ["S", "4i", 0.2461, 0, 0.7012], ["S", "8j", 0.2275, 0.3394, 0.7007]], "relaxed_in": "r²SCAN+rVV10", "starting_structure": "a calculated one from the Alexandria database"}, "ground_state": {"method": "r²SCAN+rVV10", "program": "dft", "energy_above_hull_meV_per_atom": 8, "magnetic_order": "none"}, "run_times": {"this_property": ["r²SCAN+rVV10 single point with electric field gradients (12 atoms, 180 k-points): 12 s on 16 vCPUs (Intel Xeon)."]}}